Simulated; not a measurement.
{"material": "amorphous Mg₀.₇Hf₀.₃O₁.₃ on Si", "family": "amorphous insulators on silicon, germanium and other cubic channels", "design": {"channel": "Si", "host": "Mg", "guest": "Hf", "share": 0.3, "nitrogen": 0}, "what": "one cell of amorphous Mg₀.₇Hf₀.₃O₁.₃", "formula": "Hf15Mg35O65", "method": "Quenched from the melt with the learned potential PET-MAD, which also gave the vibrations, and relaxed with its cell in r²SCAN (our DFT code). The gap with vibrations is from one snapshot, so its difference from the gap at rest is noisy. A gap is at Γ. It passes over one filled level for every 20 anions, and up to as many empty ones that are spread over fewer than ten atoms. The optical permittivity is from r²SCAN in VASP.", "check_against_measurements": {"summary": "This method failed its check, against internal photoemission from one group on 12 channels and photoemission from seven groups on silicon. Between channels, a change in the insulator's conduction edge over the channel's valence edge was 0.68 eV off (root mean square), where 0.5 was allowed and predicting no change gives 0.70. A change of insulator was 0.69 eV off for electrons, against 0.64, and 0.87 for holes, against 0.92. Without silica, both were about twice as far off as predicting no change. Against internal photoemission, the conduction edges of insulators other than silica lay 0.5 eV too low on silicon, on average, and 0.5 eV too high on germanium. Barriers for holes were 0.7 eV too high on average, and Al₂O₃'s and HfO₂'s on silicon 0.9 to 2.3 eV too high. Nine of the alloy channels weren't compared, SiGe among them. The channel's gap, which the barrier for electrons subtracts, is unchecked, as are the density, the permittivity and the bonds.", "properties": {}}, "caveats": ["By our own rule, a cell is partly crystallised if its cations' strongest Bragg peak is over half a perfect crystal's. Glassy ones have 0.15 to 0.4 of it, and some lie between.", "The hybrid's gaps of these glasses can miss those of real films by about 2 eV either way. Silica's is 9.9 eV against a measured 8.9 (Afanas'ev and Stesmans, 2000)."], "quench_ps": 14.7, "partly_crystallised": false, "density_g_cm3": 5.492, "optical_permittivity_zz": 3.327, "gap_ev": {"r2scan": 4.162, "hse06": 5.146, "dielectric_dependent_pbe0": 6.357, "dielectric_dependent_pbe0_with_vibrations": 5.943}, "cations": {"Hf": {"anions_around": 6.133, "median_bond_angstrom": 2.096}, "Mg": {"anions_around": 4.914, "median_bond_angstrom": 2.045}}, "largest_force_left_ev_angstrom": 0.025, "structure_from_learned_potential": {"lattice_angstrom": [[11.152, 0.0, 0.0], [0.0, 11.152, 0.0], [0.0, 0.0, 11.152]], "sites_fractional": [["O", 0.8971, 0.9449, 0.8317], ["Mg", 0.7449, 0.1526, 0.1225], ["Mg", 0.3793, 0.3589, 0.3983], ["O", 0.6457, 0.6488, 0.4232], ["Mg", 0.28, 0.4312, 0.9082], ["O", 0.3963, 0.8236, 0.7635], ["Mg", 0.9563, 0.0127, 0.1622], ["Mg", 0.3326, 0.0647, 0.5347], ["O", 0.6766, 0.7001, 0.1555], ["O", 0.3567, 0.6332, 0.2449], ["O", 0.2894, 0.6359, 0.6127], ["O", 0.5385, 0.8646, 0.2458], ["O", 0.3331, 0.299, 0.8023], ["O", 0.2831, 0.8979, 0.5568], ["O", 0.3255, 0.457, 0.0723], ["Mg", 0.4263, 0.2149, 0.075], ["Mg", 0.7885, 0.9396, 0.963], ["O", 0.2233, 0.6156, 0.899], ["O", 0.8547, 0.7286, 0.6121], ["Mg", 0.1366, 0.637, 0.7104], ["Mg", 0.5631, 0.8618, 0.7719], ["Hf", 0.0707, 0.4031, 0.4856], ["Mg", 0.0704, 0.1555, 0.6288], ["Mg", 0.2398, 0.9948, 0.0561], ["Mg", 0.6838, 0.7029, 0.5949], ["O", 0.5767, 0.1431, 0.1801], ["Hf", 0.7912, 0.817, 0.2245], ["Hf", 0.3629, 0.407, 0.6538], ["Mg", 0.2413, 0.3763, 0.2006], ["Mg", 0.143, 0.1299, 0.3167], ["O", 0.2315, 0.9723, 0.8837], ["O", 0.0833, 0.2205, 0.4573], ["O", 0.2275, 0.0923, 0.6784], ["O", 0.7354, 0.1184, 0.9245], ["O", 0.924, 0.8487, 0.0949], ["Hf", 0.2773, 0.6499, 0.0824], ["O", 0.6539, 0.5332, 0.9688], ["O", 0.385, 0.0118, 0.1498], ["O", 0.553, 0.3456, 0.6938], ["Mg", 0.0467, 0.5518, 0.9589], ["O", 0.8804, 0.135, 0.2751], ["Hf", 0.7685, 0.3992, 0.0101], ["O", 0.9637, 0.435, 0.3315], ["O", 0.7422, 0.9775, 0.129], ["Hf", 0.5533, 0.9784, 0.0919], ["O", 0.5606, 0.3221, 0.9893], ["O", 0.7161, 0.5136, 0.6292], ["O", 0.0559, 0.9722, 0.2956], ["Mg", 0.7722, 0.3402, 0.6514], ["Mg", 0.8564, 0.1129, 0.7732], ["Hf", 0.9294, 0.294, 0.2268], ["Hf", 0.5411, 0.6637, 0.2815], ["O", 0.3883, 0.2728, 0.2491], ["O", 0.9972, 0.5531, 0.7887], ["O", 0.3857, 0.2531, 0.5403], ["Mg", 0.6033, 0.9096, 0.4316], ["O", 0.7466, 0.363, 0.8318], ["Mg", 0.5953, 0.3144, 0.2629], ["Mg", 0.3822, 0.6734, 0.8386], ["O", 0.0502, 0.581, 0.5376], ["O", 0.6184, 0.6825, 0.7829], ["Mg", 0.4129, 0.79, 0.5887], ["Mg", 0.3514, 0.8648, 0.2656], ["O", 0.1028, 0.6147, 0.1242], ["O", 0.1053, 0.2581, 0.1856], ["Mg", 0.5006, 0.4857, 0.0661], ["Hf", 0.6132, 0.5034, 0.7885], ["O", 0.0635, 0.0415, 0.0329], ["O", 0.2335, 0.8253, 0.1252], ["O", 0.9218, 0.7108, 0.2901], ["O", 0.9238, 0.0526, 0.6123], ["O", 0.1811, 0.3956, 0.6394], ["Mg", 0.0427, 0.3818, 0.7631], ["O", 0.5873, 0.8482, 0.5959], ["Hf", 0.9417, 0.8735, 0.6654], ["O", 0.4842, 0.0961, 0.9486], ["Mg", 0.9595, 0.565, 0.2102], ["O", 0.2813, 0.0338, 0.3632], ["O", 0.7117, 0.1765, 0.679], ["Mg", 0.612, 0.4843, 0.4772], ["O", 0.6213, 0.8779, 0.9458], ["O", 0.4346, 0.4896, 0.498], ["O", 0.5154, 0.0636, 0.4524], ["Mg", 0.9146, 0.009, 0.4232], ["O", 0.9363, 0.3747, 0.612], ["Mg", 0.1664, 0.9055, 0.4305], ["O", 0.4299, 0.5109, 0.7954], ["O", 0.0151, 0.2031, 0.8042], ["Hf", 0.5621, 0.1936, 0.5668], ["O", 0.0141, 0.8765, 0.5046], ["Mg", 0.074, 0.7898, 0.2058], ["O", 0.4878, 0.108, 0.7236], ["O", 0.2238, 0.4482, 0.3733], ["O", 0.5516, 0.4861, 0.2408], ["O", 0.4208, 0.7486, 0.4146], ["O", 0.7484, 0.327, 0.1783], ["Mg", 0.8999, 0.5598, 0.6448], ["Hf", 0.6013, 0.2058, 0.846], ["Mg", 0.4303, 0.1045, 0.298], ["Hf", 0.2834, 0.6248, 0.4295], ["O", 0.6256, 0.3118, 0.4421], ["Hf", 0.3282, 0.1209, 0.8266], ["O", 0.0876, 0.8135, 0.7506], ["O", 0.2609, 0.1838, 0.9968], ["Mg", 0.0589, 0.9157, 0.9065], ["O", 0.1628, 0.74, 0.3641], ["O", 0.1113, 0.3877, 0.9317], ["Mg", 0.6184, 0.7049, 0.9812], ["Mg", 0.2417, 0.899, 0.7232], ["Hf", 0.0772, 0.2172, 0.9791], ["O", 0.9055, 0.2487, 0.0461], ["O", 0.9008, 0.4988, 0.061], ["Mg", 0.9918, 0.7155, 0.4476], ["O", 0.7722, 0.909, 0.3764], ["O", 0.4484, 0.6659, 0.0106]]}, "structure_after_r2scan": {"lattice_angstrom": [[11.049, -0.009, -0.126], [-0.009, 11.644, 0.185], [-0.126, 0.185, 10.739]], "sites_fractional": [["O", 0.8932, 0.9429, 0.8308], ["Mg", 0.744, 0.1497, 0.1329], ["Mg", 0.3939, 0.389, 0.3762], ["O", 0.647, 0.6491, 0.4281], ["Mg", 0.2808, 0.4345, 0.8997], ["O", 0.4041, 0.8194, 0.7749], ["Mg", 0.9475, 0.0088, 0.1671], ["Mg", 0.3342, 0.0846, 0.5446], ["O", 0.6835, 0.6817, 0.1593], ["O", 0.3546, 0.6487, 0.2392], ["O", 0.2872, 0.6733, 0.6191], ["O", 0.5784, 0.8523, 0.2491], ["O", 0.3491, 0.2944, 0.8238], ["O", 0.2895, 0.9255, 0.5746], ["O", 0.3221, 0.4639, 0.0718], ["Mg", 0.4292, 0.2214, 0.0645], ["Mg", 0.7877, 0.9407, 0.966], ["O", 0.225, 0.608, 0.8838], ["O", 0.8626, 0.7227, 0.6081], ["Mg", 0.1347, 0.6397, 0.7158], ["Mg", 0.571, 0.8487, 0.7799], ["Hf", 0.0742, 0.4152, 0.4768], ["Mg", 0.0565, 0.166, 0.6212], ["Mg", 0.2376, 0.9951, 0.0588], ["Mg", 0.684, 0.701, 0.5991], ["O", 0.5712, 0.1316, 0.1808], ["Hf", 0.7833, 0.814, 0.2258], ["Hf", 0.3694, 0.3781, 0.6522], ["Mg", 0.2345, 0.3736, 0.1918], ["Mg", 0.1356, 0.1399, 0.3181], ["O", 0.223, 0.9793, 0.8758], ["O", 0.0538, 0.2414, 0.4372], ["O", 0.2236, 0.1401, 0.6686], ["O", 0.7339, 0.1118, 0.9252], ["O", 0.9229, 0.8502, 0.0903], ["Hf", 0.2723, 0.6485, 0.0658], ["O", 0.6477, 0.5211, 0.9745], ["O", 0.3863, 0.9738, 0.1664], ["O", 0.5578, 0.3385, 0.6947], ["Mg", 0.0417, 0.5379, 0.9581], ["O", 0.8707, 0.1302, 0.2829], ["Hf", 0.7675, 0.3895, 0.0137], ["O", 0.9539, 0.4401, 0.3291], ["O", 0.7488, 0.9792, 0.1363], ["Hf", 0.5542, 0.9759, 0.095], ["O", 0.569, 0.3122, 0.992], ["O", 0.714, 0.5136, 0.6285], ["O", 0.0568, 0.9876, 0.3045], ["Mg", 0.7682, 0.3425, 0.6408], ["Mg", 0.8567, 0.1065, 0.7716], ["Hf", 0.9278, 0.2874, 0.2493], ["Hf", 0.5413, 0.6685, 0.2838], ["O", 0.3977, 0.2776, 0.2392], ["O", 0.9988, 0.5471, 0.7824], ["O", 0.3995, 0.2619, 0.516], ["Mg", 0.6174, 0.9155, 0.4311], ["O", 0.7497, 0.3623, 0.8303], ["Mg", 0.592, 0.3086, 0.2676], ["Mg", 0.3887, 0.6605, 0.8135], ["O", 0.0769, 0.5899, 0.5174], ["O", 0.6156, 0.6714, 0.7831], ["Mg", 0.4152, 0.8111, 0.586], ["Mg", 0.3285, 0.8275, 0.2577], ["O", 0.0982, 0.6101, 0.1198], ["O", 0.1005, 0.2617, 0.1844], ["Mg", 0.4971, 0.4888, 0.0764], ["Hf", 0.6117, 0.4949, 0.7881], ["O", 0.0552, 0.0448, 0.0338], ["O", 0.2136, 0.8186, 0.0932], ["O", 0.923, 0.7089, 0.2869], ["O", 0.9275, 0.0471, 0.6085], ["O", 0.1865, 0.3988, 0.6408], ["Mg", 0.04, 0.3819, 0.7606], ["O", 0.5979, 0.8492, 0.5997], ["Hf", 0.9403, 0.8684, 0.6684], ["O", 0.4814, 0.0914, 0.9497], ["Mg", 0.9453, 0.5654, 0.2057], ["O", 0.276, 0.0653, 0.3752], ["O", 0.7168, 0.1788, 0.6781], ["Mg", 0.6103, 0.4875, 0.4696], ["O", 0.626, 0.8675, 0.9561], ["O", 0.4258, 0.4984, 0.5099], ["O", 0.5329, 0.0664, 0.4448], ["Mg", 0.9184, 0.0074, 0.4251], ["O", 0.9348, 0.3893, 0.6028], ["Mg", 0.1754, 0.9219, 0.4341], ["O", 0.4276, 0.5004, 0.7856], ["O", 0.0043, 0.2096, 0.8011], ["Hf", 0.5712, 0.1923, 0.5573], ["O", 0.0297, 0.8734, 0.5158], ["Mg", 0.068, 0.7745, 0.1927], ["O", 0.4789, 0.1174, 0.712], ["O", 0.2257, 0.4546, 0.3633], ["O", 0.5371, 0.4821, 0.2684], ["O", 0.42, 0.7536, 0.4152], ["O", 0.7461, 0.3218, 0.1912], ["Mg", 0.8939, 0.557, 0.6401], ["Hf", 0.5999, 0.2032, 0.8446], ["Mg", 0.4239, 0.1031, 0.2957], ["Hf", 0.2764, 0.6302, 0.4413], ["O", 0.6442, 0.3198, 0.4505], ["Hf", 0.3204, 0.1213, 0.8248], ["O", 0.0814, 0.8056, 0.7682], ["O", 0.2574, 0.1708, 0.0062], ["Mg", 0.0522, 0.9054, 0.9262], ["O", 0.1782, 0.7639, 0.3545], ["O", 0.1145, 0.3809, 0.9337], ["Mg", 0.6213, 0.6925, 0.9815], ["Mg", 0.2436, 0.8768, 0.7392], ["Hf", 0.0699, 0.2156, 0.9848], ["O", 0.9006, 0.2497, 0.0552], ["O", 0.8951, 0.4953, 0.0535], ["Mg", 0.9924, 0.7266, 0.4499], ["O", 0.7888, 0.8959, 0.3858], ["O", 0.4491, 0.6565, 0.0067]]}, "run_times": ["r²SCAN and HSE06 on the channel's crystal in our DFT code (8 atoms): 26 s on 16 vCPUs (Intel Xeon).", "melt, quench and vibrations of the glass with PET-MAD, 6 runs (115 atoms): 2,476 to 5,601 s each on 4 vCPUs (AMD EPYC).", "r²SCAN relaxation of the glass in our DFT code, 6 runs (115 atoms): 113 to 581 s each on 16 vCPUs (AMD EPYC, Intel Xeon).", "levels of the glass in our DFT code, once with HSE06 and twice with dielectric-dependent PBE0, 6 runs (115 atoms): 352 to 670 s each on 16 vCPUs (AMD EPYC, Intel Xeon).", "melt and quench of the insulator on the channel with PET-MAD, 10 runs (233 atoms): 897 to 1,316 s each on 16 vCPUs (AMD EPYC, Intel Xeon).", "r²SCAN relaxation of the stack in our DFT code, 10 runs (233 atoms): 163 to 387 s each on 16 vCPUs (AMD EPYC, Intel Xeon)."]}